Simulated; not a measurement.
{"film": "amorphous In–Ga oxide (In:Ga = 1:5)", "defect": "one added H", "method": "Plane-wave PAW DFT in VASP 6.6.1, with the potentials In_d, Ga_d_GW, Zn, O and H, at 450 eV, in a periodic amorphous cell of about 72 metal atoms, made self-consistent at the one k-point (¼, ¼, ¼). Each run begins with a rough one in PBEsol, which in a charged cell gives a BRMIX warning, as it starts from neutral atoms. Every run is a single point at a structure that r²SCAN relaxed in our DFT code, in a cell that a learned potential had quenched. A defect's structure is a minimum from a search about one site. It needn't be the lowest there, nor its charge the stable one. The cell has one defect for about 100 O, and a uniform background cancels any charge. Its O are matched to the perfect film's by the least movement, which also names any vacant site, and a distance from the defect is from the nearest of that site and its H. r²SCAN and LAK are meta-GGAs, and HSE06 is a screened hybrid. A shift is a core electron's binding energy, as XPS sees it, less its element's mean in the perfect cell. An initial-state shift has no hole, and is that of the depth of r²SCAN's 1s level, for the metals too. A shift with the hole comes from the cost in total energy of taking an electron from one atom's O 1s, In 3d, Ga 2p or Zn 2p shell and out of the cell, while the valence electrons relax, without spin, and the atoms and the other core electrons are held. That cost less the 1s level's depth is set against its mean over eight O, or two atoms of that metal, drawn at random from the perfect cell, and the difference is added to the initial-state shift. A defect's cell is aligned with the perfect one on the levels of the half of the atoms that lie furthest from the defect. The atoms described are any hydroxyl's O, the nearest metal to any H on metal and, where electrons are trapped, the nearby metal or pair of metals whose spheres gain most s electrons in r²SCAN. Beside an H, those must also match the metals that hold the electrons in our DFT code. If that leaves no O or no metal, the most changed one is added, which is that within 4 Å whose 1s level the defect moves most, up or down. In, Ga and Zn count as bonded to O within 2.65, 2.35 and 2.5 Å, and to H within 2.45, 2.2 and 2.25, and H to O within 1.3.", "film's_making": "The film is modelled by 8 cubic, periodic and stoichiometric cells of 180 atoms, with no surface and no hydrogen of their own. A learned potential cooled each from a melt, at 10 K/ps from 1,900 to 700 K, at no pressure. r²SCAN relaxed the cells to zero pressure, though a cube keeps a shear stress of about 1 GPa, and aged them: it put a vacancy (neutral, and +2) or a proton at each O, or a hydride beside each metal atom, relaxed, undid that and relaxed again, and kept any form that was over 0.04 eV lower with no O–O or metal–metal bond. A wider search can still find lower ones. A sputtered or ALD film isn't made so, and its structure may differ.", "known_errors": "An initial-state shift can have the wrong sign beside a defect: in our first 450 or so defects, r²SCAN's hole added 0.4 to 1.0 eV at a hydroxyl, and took 0.3 to 1.0 eV from a metal with trapped electrons, 0.2 ± 0.1 from a hydride's metal and 0.1 ± 0.2 from an O beside a vacancy. Beside a charged defect that was alone, with no free carriers, the shifts would be roughly 0.2 eV higher for each positive charge and lower for each negative one, which can be 100% of them, and that isn't added. The few drawn atoms leave the zero of the shifts with a hole unsure by about 0.04 eV, or 8% of a shift of 0.5 eV. In five defects' cells, a cutoff of 600 eV or four k-points moved r²SCAN's shifts by at most 0.01 eV, or 2% of their mean size. Between gases, such shifts were within about 5% of those of PySCF with all electrons, though each metal had only two or three gases. No larger cell was tried, and no second code has repeated a film.", "lab_check": "Against hydroxyls' measured O 1s shifts in eight crystalline hydroxides and oxyhydroxides, r²SCAN's were 14% (0.16 eV) off on average, mostly too small, which passes our bar of 25%. LAK's and HSE06's were 12% off. In amorphous InGaZnO₄, ZnGa₂O₄ and ZnAl₂O₄, seven separations of O 1s from a metal's line, less the same in that metal's own oxide, were 92% (0.23 eV) off in r²SCAN, which misses that bar, though the sources themselves scatter by 0.1 to 0.3 eV. The shifts of metal–metal bonds in GaSe and InSe had the right sign and were 33% too small, but are too few for a test. No shift at a vacancy or a hydride was checked.", "series": "XPS shifts: added H atoms in amorphous In–Ga oxide (In:Ga = 1:5)", "cell": {"name": "cell 4, site 110", "atoms_with_no_defect": "In12 Ga60 O108", "side_Å": 13.06, "film's_density_g/cm³": 5.5}, "charge": "−1", "hydrogen_is": "a hydroxyl", "atoms_within_4_Å_of_the_defect_or_described_below,_by_their_numbers_in_this_cell,_xyz_in_Å": "H 180: 0.00 0.00 0.00; O 126: -0.32 -0.30 0.86; O 137: 1.69 1.67 0.22; O 165: 1.75 -0.55 -1.68; Ga 58: -0.21 0.91 2.41; O 111: -2.45 0.35 -0.85; Ga 15: 2.61 0.13 -0.14; Ga 56: -2.55 -0.35 0.86; Ga 54: -0.33 -2.31 1.48; O 152: 0.04 -2.77 -0.34; Ga 40: 0.87 -2.13 -1.93; In 3: 0.22 2.98 -0.41; O 144: -0.20 2.16 -2.33; Ga 17: -1.83 1.33 -2.27; O 110: -2.22 1.09 2.08; O 129: -0.15 2.75 1.78; O 141: 2.88 -1.20 1.11; O 83: 1.64 0.85 2.81; O 84: -2.17 -1.95 1.73; O 109: 0.28 -1.49 3.04; O 82: -0.49 -1.78 -3.16; Ga 28: 2.41 2.34 1.92; Ga 43: -2.04 2.90 1.62; O 98: -1.82 3.46 -0.16; O 159: -2.87 -2.67 -0.73; Ga 60: -1.41 -3.78 -1.06; Ga 19: -1.75 -3.19 -3.41", "about_this_form": ["A wider search in r²SCAN has since found a lower form at this site and charge.", "Its H is bonded as at charge +1, and metals nearby trap the two further electrons. Except in Ga-rich films with no In, such forms nearly always lie over their site's form at +1 in HSE06, even with the Fermi level at the conduction edge.", "The film doesn't go back once this defect is undone, so its changes include a lasting rearrangement."], "atoms": [{"line": "O 1s of atom 126", "is": "a hydroxyl's O", "neighbours_(and_how_many_O_each_metal_has)": "Ga at 1.97 Å (5 O), Ga at 2.10 Å (5 O), Ga at 2.23 Å (5 O); H at 0.964 Å", "from_the_defect_Å": 0.96, "in_the_perfect_film": "Ga at 1.87 Å (5 O), Ga at 1.96 Å (5 O), Ga at 1.99 Å (5 O)", "moved_from_there_Å": 0.14, "initial-state_shift_in_r²SCAN_eV": 0.91, "of_which_the_change_from_the_perfect_film_eV": 1.57, "shift_with_the_hole_eV": {"r²SCAN": 1.48, "LAK": 1.61, "HSE06": 1.48}}, {"line": "Ga 2p of atom 60", "is": "a metal with a share of the trapped electrons", "neighbours": "O at 1.85, 1.86 and 1.92 Å; nearest metal Ga at 2.44 Å", "from_the_defect_Å": 4.18, "in_the_perfect_film": "O at 1.79, 1.83, 1.88 and 1.91 Å; nearest metal Ga at 3.03 Å", "moved_from_there_Å": 0.83, "s_electrons_gained_in_r²SCAN": 0.11, "initial-state_shift_in_r²SCAN_eV": 0.0, "of_which_the_change_from_the_perfect_film_eV": -0.47, "shift_with_the_hole_eV": {"r²SCAN": -0.49, "LAK": -0.49, "HSE06": -0.53}}, {"line": "Ga 2p of atom 19", "is": "a metal with a share of the trapped electrons", "neighbours": "O at 1.85, 1.91 and 1.98 Å; nearest metal Ga at 2.44 Å", "from_the_defect_Å": 4.99, "in_the_perfect_film": "O at 1.82, 1.83, 1.85 and 1.86 Å; nearest metal Ga at 2.77 Å", "moved_from_there_Å": 0.57, "s_electrons_gained_in_r²SCAN": 0.09, "initial-state_shift_in_r²SCAN_eV": 0.4, "of_which_the_change_from_the_perfect_film_eV": -0.03, "shift_with_the_hole_eV": {"r²SCAN": -0.08, "LAK": -0.06, "HSE06": -0.1}}], "other_atoms_within_4_Å": {"columns": "the atom (and its neighbours), its distance from the defect in Å, its initial-state shift in r²SCAN, and the change in that from the perfect film, in eV", "rows": ["O 137 (InGa2) 2.39 -0.24 0.11", "O 165 (Ga3) 2.49 0.10 -0.03", "Ga 58 (5 O) 2.58 -0.12 0.39", "O 111 (InGa2) 2.62 -0.25 0.21", "Ga 15 (5 O, was 4 O) 2.62 0.04 0.08", "Ga 56 (5 O) 2.71 -0.12 0.30", "Ga 54 (5 O) 2.76 0.35 0.35", "O 152 (Ga3) 2.79 0.44 -0.31", "Ga 40 (4 O) 3.00 0.15 -0.15", "In 3 (5 O) 3.01 0.14 0.18", "O 144 (In2Ga) 3.19 0.17 0.17", "Ga 17 (4 O) 3.20 -0.09 0.15", "O 110 (Ga3) 3.23 0.10 0.13", "O 129 (InGa2) 3.28 -0.27 0.11", "O 141 (InGa2) 3.31 0.34 0.07", "O 83 (In2Ga2) 3.36 -0.48 0.13", "O 84 (InGa2) 3.39 0.00 0.16", "O 109 (InGa2) 3.39 -0.31 0.26", "O 82 (Ga3) 3.66 0.37 -0.41", "Ga 28 (5 O) 3.87 -0.22 0.11", "Ga 43 (4 O) 3.90 0.17 0.03", "O 98 (InGa2) 3.92 0.17 0.22", "O 159 (InGa2, was Ga3) 3.99 -0.83 -1.25"]}, "initial-state_shifts_in_r²SCAN_of_the_cell's_107_O_other_than_a_hydroxyl's": {"mean_change_from_the_perfect_film_of_the_14_within_4_Å_eV": -0.03, "greatest_eV": {"here": 0.93, "at_the_same_sites_in_the_perfect_film": 1.01}, "number_over_+0.8_eV": {"here": 2, "at_the_same_sites_in_the_perfect_film": 3}}, "rough_addition_to_the_shifts_beside_the_defect_if_it_were_alone,_with_no_background_or_free_carriers,_as_a_point_charge_in_the_film's_calculated_static_permittivity_eV": -0.23, "mean_seconds_for_one_hole_on_16_vCPUs,_with_the_last_two_starting_from_r²SCAN's_orbitals": {"the start in PBEsol": 293, "r²SCAN": 412, "LAK": 535, "HSE06": 3079}, "run_times": ["r²SCAN ground state, with core levels and field gradients, in VASP, 2 runs (180 to 181 atoms): 505 to 686 s each on 16 vCPUs (AMD EPYC, Intel Xeon).", "single points with a core hole in r²SCAN, then LAK, then HSE06, in VASP, 3 runs (181 atoms): 3,955 to 4,572 s each on 16 vCPUs (AMD EPYC).", "LAK ground state, with core levels and field gradients, in VASP (181 atoms): 635 s on 16 vCPUs (AMD EPYC).", "HSE06 ground state, with core levels and field gradients, in VASP (181 atoms): 3,547 s on 16 vCPUs (AMD EPYC)."]}